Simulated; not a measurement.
{"formula": "BaSi6", "space_group": "Cmcm", "property": "orbital make-up of the electronic states", "method": {"name": "r²SCAN, with Löwdin's projections of the states", "program": "our DFT code", "known_error": "In our tests on 61 crystals, our DFT code and VASP agreed within 0.05 eV on a centre and 1 point on a share nine times in ten, but another choice of orbitals often changes a share by 10 to 60% of itself, and typically moves a centre by 0.1 eV, or by 0.3 for an early metal's d and 0.7 for a metal's p."}, "notes": ["Our DFT code projects the states on free atoms' orbitals, made orthogonal by Löwdin's method, and our own script averages over energy, so counts and shares are approximate.", "A shell's centre is the mean energy of the middle 80% of its filled states, over all its element's atoms, and its marks are the means around their 10% and 90% points. Its count includes its share of the bonds, so a formally empty shell has one too.", "Energies are from the Fermi level, and states are counted down to −17 eV. A shell may have gaps between its marks, so its centre is a mean and needn't be a level. Weight in a distant band can pull a mark far out, and the centre too.", "Densities of states are of both spins, and are converged to about 5%, except beside narrow peaks and in dips. Those at the Fermi level are averaged over about 0.1 eV, so beside a steep edge they take in its tail.", "The rest of the states lies in shells that aren't named, such as most elements' outer s, or in no orbital, as between the atoms. Most metals' empty p shells aren't projected on, so their neighbours' counts and shares take in part of that weight.", "The empty d shell of Ba is projected on for the shares, and not for the counts.", "The d shell of Ba is wide enough to take in part of the neighbours' states, so its weight at the Fermi level can be too high.", "These states are calculated without spin–orbit coupling, which would split Ba 5p.", "The remaining notes are on the crystal's structure and ground state.", "The measured crystal that matches it was made under high pressure, and may be only metastable at normal pressure."], "values": {"filled_shells": {"Ba 5p": {"electrons_per_atom": 5.9, "centre_eV": -14.31, "lower_mark_eV": -14.6, "upper_mark_eV": -12.0}, "Si 3p": {"electrons_per_atom": 2.9, "centre_eV": -4.52, "lower_mark_eV": -9.8, "upper_mark_eV": -1.8}}, "states_at_the_fermi_level_per_eV_per_atom": 0.34, "mean_states_per_eV_per_atom_in_ranges_from_the_fermi_level": {"−1.5 to 0 eV": 0.17, "−0.3 to 0 eV": 0.24, "0 to 0.3 eV": 0.42, "0 to 1.5 eV": 0.53}, "shares_at_the_fermi_level_percent": {"Si 3p": 52, "Ba 5d": 20, "the rest": 27}, "states_at_the_fermi_level_per_eV_per_atom_of_its_element": {"Ba 5d": 0.48, "Si 3p": 0.21}}, "structure": {"cell": {"a": 4.448, "b": 10.472, "c": 12.054}, "sites": [["Ba", "4c", 0, 0.2214, 0.25], ["Si", "8f", 0, 0.0615, 0.6482], ["Si", "8f", 0, 0.2538, 0.538], ["Si", "8f", 0, 0.4771, 0.5971]], "relaxed_in": "r²SCAN", "starting_structure": "a measured one from the Crystallography Open Database"}, "ground_state": {"method": "r²SCAN", "program": "our DFT code", "energy_above_hull_meV_per_atom": 104, "magnetic_order": "none"}, "notes_on_the_results": {"notes": ["Within 1.5 eV of the Fermi level the density of states, per eV and atom and averaged over about 0.1 eV, is highest (0.64) at +0.90 eV. Within 1.5 eV of the Fermi level it is lowest (0.11) at −1.20 eV."]}, "run_times": {"this_property": ["Our DFT code, r²SCAN single point with density of states, 2 runs (14 atoms, 243 k-points, 1,536-point k-mesh for the density of states): 26 to 29 s each on 16 vCPUs (AMD EPYC).", "Of these, the runs added for the analysis of the shells (methods run: r²SCAN) used 7.7 vCPU-minutes.", "Of these, the runs added for the analysis of the Fermi level (methods run: r²SCAN) used 6.9 vCPU-minutes.", "A calculation may also rest on runs that weren't added for it."]}}